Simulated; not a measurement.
{"formula": "NbN", "space_group": "Fm-3m", "property": "the elastic constants, and the bulk, shear and Young's moduli", "method": {"name": "small strains, starting from the crystal as relaxed in r²SCAN+D4", "program": "our DFT code", "run_in": "r²SCAN+D4", "as_run": ["Our DFT code strained the relaxed crystal, in r²SCAN+D4."], "in_general": "The cell is strained slightly along each independent direction, its atoms are relaxed, and the elastic constants are read from the stresses, in the ground state's own method and magnetic order. The moduli are Hill's means for a dense polycrystal at 0 K. They say how a perfect crystal gives at first, and nothing of when it yields or breaks. Our DFT code, VASP or ABINIT gives the forces and stresses, and our own scripts fit the constants to them. Outside our DFT code they also relax the atoms, and they correct VASP's stress for its cutoff."}, "notes": ["Our DFT code strained the relaxed crystal, in r²SCAN+D4."], "caution": "Some of these results are doubtful; see the notes after them.", "structure": {"cell": {"a": 4.4}, "sites": [["Nb", "4a", 0, 0, 0], ["N", "4b", 0.5, 0.5, 0.5]], "relaxed_in": "r²SCAN+D4", "starting_structure": "a measured one from the Crystallography Open Database"}, "values": {"bulk_modulus_in_GPa": 330, "shear_modulus_in_GPa": 135, "Young's_modulus_in_GPa": 356}, "notes_on_the_results": {"notes": ["Elastic constants in GPa (atoms relaxed under strains of about 2%): C₁₁ = 719, C₁₂ = 135, C₄₄ = 75.7.", "A polycrystal, by Hill's mean: bulk modulus 330 GPa, shear modulus 135 GPa, Young's modulus 356 GPa, Poisson's ratio 0.32. The crystal is so anisotropic that the mean is only a rough guide, since Reuss's and Voigt's bounds put the shear modulus between 108 and 162 GPa.", "A scan of these strained cells with the program dftd4 found no sharp step in D4."]}, "run_times": {"this_calculation": ["Our DFT code, r²SCAN+D4 relaxation in a fixed cell for the elastic constants, 2 runs (2 atoms, 26×26×26 k-mesh, 1 step): 8 to 9 s each on 16 vCPUs (AMD EPYC).", "Our DFT code, r²SCAN+D4 relaxation in a fixed cell for the elastic constants (2 atoms, 26×26×26 k-mesh, 1 step): 5 s on 4 vCPUs (Intel Xeon).", "dftd4, D4 dispersion coefficients under strain (2 atoms): 1 s on 4 vCPUs (AMD EPYC).", "Together these used 4.9 vCPU-minutes."]}}